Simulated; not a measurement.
{"formula": "Ca3AuZn3", "space_group": "C2/m", "property": "Bader charges", "method": {"name": "r²SCAN, with Bader's analysis of the density", "program": "our DFT code", "known_error": "In our tests on over 100 crystals, our DFT code's and VASP's mean charges of an element differed by 0.01 e in the median, and by about 0.3 e at most, in perchlorates, where our DFT code's match a calculation with all the electrons."}, "notes": ["Sites are numbered by element in the order of the structure's list, and are given only where an element's atoms differ by 0.05 e or more.", "A Bader charge is not an oxidation state: in a salt it's usually smaller, and in an alloy it also counts how the atoms share the space.", "Our own script averages the atoms' charges, and gives any maximum of the density on a bond between two like atoms of a non-metal or metalloid to those atoms.", "Electrons between the atoms, as in an electride, count as an atom's unless the density has a maximum there.", "The values leave out spin–orbit coupling."], "structure": {"cell": {"a": 10.804, "b": 4.355, "c": 15.101, "beta": 108.64}, "sites": [["Ca", "4i", 0.0365, 0, 0.3863], ["Ca", "4i", 0.1098, 0, 0.9228], ["Ca", "4i", 0.2525, 0, 0.2353], ["Au", "4i", 0.2564, 0, 0.6116], ["Zn", "4i", 0.3672, 0, 0.4626], ["Zn", "4i", 0.405, 0, 0.9229], ["Zn", "4i", 0.4543, 0, 0.7695]], "relaxed_in": "r²SCAN", "starting_structure": "a calculated one from the Alexandria database"}, "values": {"mean_charges_e": {"Ca": 1.34, "Au": -1.45, "Zn": -0.86}, "charges_of_unlike_sites_e": {"Ca1": 1.39, "Ca2": 1.31, "Ca3": 1.34, "Zn1": -0.21, "Zn2": -1.3, "Zn3": -1.07}, "mean_basin_volumes_Å3": {"Ca": 16.0, "Au": 31.8, "Zn": 29.5}}, "ground_state": {"method": "r²SCAN", "program": "our DFT code", "energy_above_hull_meV_per_atom": 51, "magnetic_order": "none"}, "run_times": {"this_property": ["Our DFT code, r²SCAN single point with Bader charges (14 atoms, 288 k-points): 22 s on 16 vCPUs (Intel Xeon)."]}}